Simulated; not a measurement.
{"formula": "BaLa5S6", "space_group": "C2/m", "property": "orbital make-up of the electronic states", "method": {"name": "r²SCAN+rVV10, with Löwdin's projections of the states", "program": "our DFT code", "known_error": "In our tests on 61 crystals, our DFT code and VASP agreed within 0.05 eV on a centre and 1 point on a share nine times in ten, but another choice of orbitals often changes a share by 10 to 60% of itself, and typically moves a centre by 0.1 eV, or by 0.3 for an early metal's d and 0.7 for a metal's p."}, "notes": ["Our DFT code projects the states on free atoms' orbitals, made orthogonal by Löwdin's method, and our own script averages over energy, so counts and shares are approximate.", "A shell's centre is the mean energy of the middle 80% of its filled states, over all its element's atoms, and its marks are the means around their 10% and 90% points. Its count includes its share of the bonds, so a formally empty shell has one too.", "Energies are from the Fermi level, and states are counted down to −12 eV, or −17 for Ba 5p, La 5d and S 3p. A shell may have gaps between its marks, so its centre is a mean and needn't be a level. Weight in a distant band can pull a mark far out, and the centre too.", "Densities of states are of both spins, and are converged to about 5%, except beside narrow peaks and in dips. Those at the Fermi level are averaged over about 0.1 eV, so beside a steep edge they take in its tail.", "The rest of the states lies in shells that aren't named, such as most elements' outer s, or in no orbital, as between the atoms. Most metals' empty p shells aren't projected on, so their neighbours' counts and shares take in part of that weight.", "The empty d shell of Ba is projected on for the shares, and not for the counts.", "The d shells of Ba and La are wide enough to take in part of the neighbours' states, so their weight in the filled states and at the Fermi level can be too high.", "The f shell of La is empty in the free atom, so its count is mixed in from other states, and its weight in the filled states and at the Fermi level depends much on the projection.", "These states are calculated without spin–orbit coupling, which would split Ba 5p."], "values": {"filled_shells": {"Ba 5p": {"electrons_per_atom": 5.9, "centre_eV": -13.79, "lower_mark_eV": -14.7, "upper_mark_eV": -12.1}, "La 5d": {"electrons_per_atom": 2.1, "centre_eV": null, "lower_mark_eV": null, "upper_mark_eV": -0.3}, "La 4f": {"electrons_per_atom": 0.2, "centre_eV": -2.59, "lower_mark_eV": -4.8, "upper_mark_eV": -0.1}, "S 3p": {"electrons_per_atom": 4.6, "centre_eV": -4.5, "lower_mark_eV": -5.3, "upper_mark_eV": -3.8}}, "states_at_the_fermi_level_per_eV_per_atom": 0.48, "mean_states_per_eV_per_atom_in_ranges_from_the_fermi_level": {"−1.5 to 0 eV": 0.27, "−0.3 to 0 eV": 0.42, "0 to 0.3 eV": 0.58, "0 to 1.5 eV": 0.94}, "shares_at_the_fermi_level_percent": {"La 5d": 66, "La 4f": 15, "Ba 5d": 8, "S 3p": 6, "the rest": 6}, "states_at_the_fermi_level_per_eV_per_atom_of_its_element": {"Ba 5d": 0.44, "La 5d": 0.76, "La 4f": 0.17, "S 3p": 0.055}}, "structure": {"cell": {"a": 7.273, "b": 12.591, "c": 7.275, "beta": 109.49}, "sites": [["Ba", "2a", 0, 0, 0], ["La", "2d", 0, 0.5, 0.5], ["La", "4g", 0, 0.333, 0], ["La", "4h", 0, 0.1632, 0.5], ["S", "4i", 0.2592, 0, 0.7463], ["S", "8j", 0.242, 0.3281, 0.7418]], "relaxed_in": "r²SCAN+rVV10", "starting_structure": "a calculated one from the Alexandria database"}, "ground_state": {"method": "r²SCAN+rVV10", "program": "our DFT code", "energy_above_hull_meV_per_atom": 31, "magnetic_order": "none"}, "notes_on_the_results": {"notes": ["Part of La 5d lies far down, among the s bands, which pull its lower mark down to −10.1 eV, and can pull its centre too, which comes out at −3.49 eV, so neither is given as a value.", "Within 1.5 eV of the Fermi level the density of states, per eV and atom and averaged over about 0.1 eV, is highest (3.64) at the upper end of that range. Within 1.5 eV of the Fermi level it is lowest (0.080) at the lower end of that range."]}, "run_times": {"this_property": ["Our DFT code, r²SCAN+rVV10 single point with density of states, 2 runs (12 atoms, 180 k-points, 1,210-point k-mesh for the density of states): 55 s each on 16 vCPUs (AMD EPYC).", "Of these, the runs added for the analysis of the shells (methods run: r²SCAN+rVV10) used 15 vCPU-minutes.", "Of these, the runs added for the analysis of the Fermi level (methods run: r²SCAN+rVV10) used 15 vCPU-minutes.", "A calculation may also rest on runs that weren't added for it."]}}